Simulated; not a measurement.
{"formula": "La3Si5", "space_group": "P-62c", "property": "Bader charges", "method": {"name": "r²SCAN, with Bader's analysis of the density", "program": "our DFT code", "known_error": "In our tests on over 100 crystals, our DFT code's and VASP's mean charges of an element differed by 0.01 e in the median, and by about 0.3 e at most, in perchlorates, where our DFT code's match a calculation with all the electrons."}, "notes": ["Sites are numbered by element in the order of the structure's list, and are given only where an element's atoms differ by 0.05 e or more.", "A Bader charge is not an oxidation state: in a salt it's usually smaller, and in an alloy it also counts how the atoms share the space.", "Our own script averages the atoms' charges, and gives any maximum of the density on a bond between two like atoms of a non-metal or metalloid to those atoms.", "Electrons between the atoms, as in an electride, count as an atom's unless the density has a maximum there."], "structure": {"cell": {"a": 7.039, "c": 8.792}, "sites": [["La", "6g", 0.3337, 0, 0], ["Si", "2b", 0, 0, 0.25], ["Si", "2c", "1/3", "2/3", 0.25], ["Si", "6h", 0.3445, 0.3291, 0.25]], "relaxed_in": "r²SCAN", "starting_structure": "a calculated one, made by putting other elements into a structure from the Materials Project or the Crystallography Open Database and relaxing it with the learned potential PET-OMat"}, "values": {"mean_charges_e": {"La": 1.4, "Si": -0.84}, "charges_of_unlike_sites_e": {"Si1": -0.85, "Si2": -0.92, "Si3": -0.81}, "mean_basin_volumes_Å3": {"La": 23.3, "Si": 23.8}}, "ground_state": {"method": "r²SCAN", "program": "our DFT code", "energy_above_hull_meV_per_atom": 0, "magnetic_order": "none"}, "run_times": {"this_property": ["Our DFT code, r²SCAN single point with Bader charges (16 atoms, 294 k-points): 39 s on 4 vCPUs (AMD EPYC)."]}}